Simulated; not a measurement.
{"formula": "Sc10Bi3Te3", "space_group": "P-62m", "property": "relaxed structure and formation energy", "method": {"name": "r²SCAN", "program": "dft", "known_error": "On compounds other than oxides and halides in our tests, it missed measured formation enthalpies by 0.06 eV per atom and volumes by 1.6% on average. Its competing phases and elements may have used one too. Put on one zero, their energies agreed within 0.13 meV per atom in nine of ten, but about one magnetic run in fifty ended in another state."}, "notes": ["A learned potential took the relaxation's first steps, and DFT finished it. No distortion of lower symmetry was looked for, except any that an order of spins or orbitals brings, so the crystal may be unstable against one.", "The values with spin–orbit coupling rest on a further run, with no atom moved and the spins started along c. All the others leave it out. In our tests on four compounds of Pb, formation energies lay 0.12 eV per atom below measured enthalpies on average without the coupling, and 0.03 below with it.", "The hull is built from a list of measured and predicted phases of these elements, in the same method. Most of those were relaxed by a learned potential and then loosely by DFT, which in a few left the potential's cell as it was.", "In our tests the cohesive energies of 22 transition metals missed by 0.4 eV per atom on average, and a compound carries its elements' errors in proportion.", "Without spin–orbit coupling, which lowers free atoms of Tl, Pb, Bi and Po, the cohesive energy is too high.", "The states at the Fermi level are averaged over about 0.1 eV.", "A label such as Sc1 counts that element's sites, in the structure's order.", "The formation energy is relative to hcp Sc (ferromagnetic in r²SCAN, unlike the real metal; the moments lower that metal by about 40 meV per Sc atom), rhombohedral Bi and trigonal Te.", "Our list of phases has no other structure of this formula, so none was compared.", "r²SCAN can give a metal moments that are too large, or that the real one lacks, and can choose the wrong order."], "structure": {"cell": {"a": 8.587, "c": 5.899}, "sites": [["Sc", "3f", 0.2502, 0, 0], ["Sc", "3g", 0.7475, 0, 0.5], ["Sc", "4h", "1/3", "2/3", 0.2562], ["Bi", "3f", 0.6144, 0, 0], ["Te", "3g", 0.3807, 0, 0.5]], "relaxed_in": "r²SCAN", "before_relaxation": {"source": "a calculated one from the Alexandria database", "space_group": "P-62m", "cell": {"a": 8.611, "c": 5.903}, "sites": [["Sc", "3f", 0.2491, 0, 0], ["Sc", "3g", 0.7497, 0, 0.5], ["Sc", "4h", "1/3", "2/3", 0.253], ["Bi", "3f", 0.6132, 0, 0], ["Te", "3g", 0.383, 0, 0.5]]}}, "values": {"formation_energy_eV_per_atom": -0.805, "energy_above_hull_meV_per_atom": 75, "cohesive_energy_eV_per_atom": 4.18, "band_gap_eV": 0.0, "states_at_fermi_level_per_eV_per_atom": 0.5, "unenhanced_sommerfeld_coefficient_mJ_per_K2_per_mol_of_atoms": 1.17, "density_g_per_cm3": 6.43, "volume_Å3_per_atom": 23.54, "magnetic_order": "antiferromagnetic", "kind_of_order_is_decided_in_this_method": true, "net_moment_μB_per_formula_unit": 0.0, "formation_energy_with_spin_orbit_eV_per_atom": -0.783, "band_gap_with_spin_orbit_eV": 0.0, "states_at_fermi_level_with_spin_orbit_per_eV_per_atom": 0.5, "dimensions_of_bonding": 3, "is_polar": false, "nearest_neighbours_Å": {"Sc–Sc": 2.88, "Sc–Te": 2.88, "Sc–Bi": 2.91}, "neighbours": {"Sc1": "3 Bi (2 at 2.91 and 1 at 3.13 Å), 2 Te at 3.16 Å and 10 Sc (4 at 3.61, 4 at 3.66 and 2 at 3.72 Å)", "Sc2": "3 Te (2 at 2.88 and 1 at 3.15 Å), 2 Bi at 3.16 Å and 10 Sc (4 at 3.57, 4 at 3.66 and 2 at 3.76 Å)", "Sc3": "8 Sc (2 at 2.88 to 3.02 and 6 at 3.57 to 3.61 Å), 3 Te at 3.04 Å and 3 Bi at 3.07 Å", "Bi": "9 Sc at 2.91 to 3.16 Å", "Te": "9 Sc at 2.88 to 3.16 Å"}, "lowest_mixture_of_other_formulas": [{"formula": "Sc2Bi", "space_group": "P4/nmm", "share_of_atoms": 0.562, "formation_energy_eV_per_atom": -0.66, "structure_is_by_analogy": true}, {"formula": "ScTe", "space_group": "P6_3/mmc", "share_of_atoms": 0.25, "formation_energy_eV_per_atom": -1.342, "structure_is_from": "the Materials Project"}, {"formula": "Sc2Te", "space_group": "Pnma", "share_of_atoms": 0.188, "formation_energy_eV_per_atom": -0.924, "structure_is_from": "the Materials Project"}], "energy_above_that_mixture_meV_per_atom": 75}, "notes_on_the_results": {"notes": ["Through its 2 Te, Sc1 shares corners with 16 Sc (Sc–Te–Sc 71 to 138°). Through its 3 Te, Sc2 shares edges with 4 Sc, and corners with 16 Sc (Sc–Te–Sc 74 to 142°). Through its 3 Te, Sc3 shares a face with 1 Sc, edges with 3 Sc, and corners with 15 Sc (Sc–Te–Sc 71 to 142°). That count leaves out Bi."]}, "run_times": {"relaxation_and_ground_state": ["The learned potential PET-MAD, first guess at the structure, which DFT may not use (16 atoms): 10 s on 4 vCPUs (Intel Xeon).", "r²SCAN single point, 23 runs: from 9 s (16 atoms, 96 k-points, light settings) to 7.6 min (32 atoms, 48 k-points, spin-polarised, light settings) on 4 vCPUs, summing to 59 min.", "r²SCAN relaxation (16 atoms, 175 k-points, spin-polarised, 6 steps): 44 s on 16 vCPUs (AMD EPYC).", "r²SCAN relaxation (32 atoms, 100 k-points, spin-polarised, 5 steps): 6 s on one H100 GPU.", "r²SCAN single point with band energies (32 atoms, 180 k-points, bands at 48 k-points, spin-polarised): 7 s on one H100 GPU.", "r²SCAN single point with density of states (32 atoms, 48 k-points, 384-point k-mesh for the density of states, spin-polarised): 3.5 min on 4 vCPUs (Intel Xeon 6975P-C).", "r²SCAN+SOC single point with density of states (32 atoms, 48 k-points, 384-point k-mesh for the density of states): 43 s on one H100 GPU.", "Together these used 4.3 vCPU-hours and 56 s of an H100."]}}